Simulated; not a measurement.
{"material": "amorphous Ti₀.₇Ba₀.₃O₁.₄₆N₀.₁₆ on GaN", "family": "amorphous insulators on GaN and silicon carbide", "design": {"channel": "GaN", "host": "Ti", "guest": "Ba", "share": 0.3, "nitrogen": 0.1}, "what": "one cell of amorphous Ti₀.₇Ba₀.₃O₁.₄₆N₀.₁₆", "formula": "Ba11Ti26N6O54", "method": "Quenched from the melt with the learned potential PET-MAD, which also gave the vibrations, and relaxed with its cell in r²SCAN (our DFT code). The gap with vibrations is from one snapshot, so its difference from the gap at rest is noisy. A gap is at Γ. It passes over one filled level for every 20 anions, and up to as many empty ones that are spread over fewer than ten atoms. The optical permittivity is from r²SCAN in VASP.", "check_against_measurements": {"summary": "Barriers for holes were compared with 18 photoemission values from three groups, mostly of simple oxides on GaN. A change of insulator within one group's values was 0.63 eV off, against 1.03 eV for predicting no change, but among the metal oxides alone it was hardly better than predicting no change. Barriers for electrons failed the same check (1.6 eV off, no better than no change), and oxynitrides, the interface's own dipole and the other properties are unchecked.", "properties": {"barrier for holes": {"bar": "missed, with an error in a change of 0.63 eV, where 0.5 was allowed and predicting no change gives 1.03", "least_change_taken_as_resolved": "0.65 eV"}}, "failed": {"barrier for electrons": "an error in a change of 1.63 eV, against a bar of 0.50 and 1.60 for predicting no change"}}, "known_limit": "Against 12 measured cases on GaN and SiC, ten of this method's conduction edges were within about 0.8 eV, as often high as low. MgO's was about 3 eV too low, and that of an oxide of Al and Ti 1.5 eV too high. So a change in the barrier for electrons between insulators was no better than predicting none.", "caveats": ["By our own rule, a cell is partly crystallised if its cations' strongest Bragg peak is over half a perfect crystal's. Glassy ones have 0.15 to 0.4 of it, and some lie between.", "The hybrid's gaps of these glasses can miss those of real films by about 2 eV either way. Silica's is 9.9 eV against a measured 8.9 (Afanas'ev and Stesmans, 2000), and MgO's barriers on GaN are 2.3 eV for holes and 0.1 for electrons, against a measured 1.2 and 2.8 (Supardan and colleagues, 2019)."], "quench_ps": 13.8, "partly_crystallised": false, "gap_ev": {"r2scan": 3.005, "hse06": 4.049, "dielectric_dependent_pbe0": 4.725, "dielectric_dependent_pbe0_with_vibrations": 4.856}, "cations": {"Ba": {"anions_around": 6.818, "median_bond_angstrom": 2.768}, "Ti": {"anions_around": 4.692, "median_bond_angstrom": 1.89}}, "largest_force_left_ev_angstrom": 0.04, "structure_from_learned_potential": {"lattice_angstrom": [[11.479, 0.0, 0.0], [0.0, 11.479, 0.0], [0.0, 0.0, 11.479]], "sites_fractional": [["Ba", 0.995, 0.0053, 0.9005], ["O", 0.5297, 0.7371, 0.6837], ["N", 0.2564, 0.9184, 0.568], ["Ti", 0.9842, 0.7662, 0.1315], ["Ba", 0.4847, 0.7974, 0.2514], ["Ti", 0.2336, 0.8952, 0.4053], ["Ti", 0.4841, 0.381, 0.5757], ["Ti", 0.1635, 0.8083, 0.6509], ["O", 0.6473, 0.3958, 0.5567], ["O", 0.639, 0.9828, 0.2574], ["O", 0.474, 0.2148, 0.5832], ["Ti", 0.4144, 0.5893, 0.7327], ["O", 0.8946, 0.4949, 0.5129], ["O", 0.4576, 0.5602, 0.5751], ["O", 0.4002, 0.8263, 0.0301], ["Ti", 0.9873, 0.5178, 0.1946], ["Ti", 0.5547, 0.0928, 0.6418], ["O", 0.7751, 0.8655, 0.6511], ["Ba", 0.2805, 0.0178, 0.1076], ["Ti", 0.8327, 0.5469, 0.881], ["O", 0.9757, 0.5011, 0.8378], ["O", 0.3514, 0.3865, 0.9583], ["O", 0.0964, 0.1368, 0.2271], ["O", 0.4203, 0.1206, 0.9503], ["Ti", 0.1985, 0.6643, 0.2132], ["Ba", 0.2311, 0.5392, 0.4912], ["O", 0.2984, 0.2229, 0.7578], ["O", 0.9023, 0.2326, 0.4449], ["Ti", 0.1346, 0.2892, 0.2383], ["Ba", 0.2356, 0.1704, 0.5429], ["Ba", 0.2051, 0.7051, 0.9197], ["O", 0.6327, 0.0405, 0.5075], ["Ti", 0.8245, 0.272, 0.3069], ["O", 0.9584, 0.9195, 0.1884], ["Ba", 0.4967, 0.2048, 0.2991], ["Ba", 0.8956, 0.725, 0.4687], ["O", 0.8558, 0.9711, 0.4055], ["Ti", 0.2872, 0.3736, 0.8159], ["O", 0.2204, 0.0061, 0.8942], ["N", 0.4422, 0.9926, 0.7124], ["Ti", 0.9721, 0.0324, 0.289], ["O", 0.3143, 0.5764, 0.148], ["O", 0.1036, 0.3385, 0.3885], ["O", 0.3801, 0.3687, 0.4638], ["O", 0.0713, 0.6191, 0.0884], ["Ti", 0.0002, 0.3921, 0.9702], ["Ti", 0.5172, 0.7583, 0.9548], ["O", 0.093, 0.9666, 0.3886], ["O", 0.0757, 0.8383, 0.7726], ["N", 0.0684, 0.3822, 0.1226], ["O", 0.2646, 0.5279, 0.7545], ["O", 0.4545, 0.6257, 0.8826], ["Ti", 0.7003, 0.9442, 0.4007], ["O", 0.2936, 0.2977, 0.2032], ["Ti", 0.765, 0.4648, 0.6255], ["Ti", 0.5666, 0.6785, 0.5051], ["O", 0.9241, 0.7935, 0.9955], ["N", 0.79, 0.6965, 0.8447], ["O", 0.2637, 0.7412, 0.3387], ["O", 0.6317, 0.1692, 0.0991], ["N", 0.6376, 0.7324, 0.0611], ["O", 0.8663, 0.4855, 0.0318], ["O", 0.504, 0.4023, 0.1418], ["O", 0.549, 0.6105, 0.3713], ["O", 0.7719, 0.9689, 0.0128], ["Ti", 0.7283, 0.0607, 0.1381], ["O", 0.1534, 0.8051, 0.1425], ["Ba", 0.6828, 0.528, 0.212], ["Ba", 0.5868, 0.2796, 0.9119], ["O", 0.4628, 0.8088, 0.4855], ["Ti", 0.7498, 0.8083, 0.9722], ["N", 0.8525, 0.1366, 0.2188], ["Ti", 0.0155, 0.2964, 0.7494], ["O", 0.8816, 0.4201, 0.2718], ["O", 0.3077, 0.7385, 0.7043], ["O", 0.1334, 0.3545, 0.8656], ["Ti", 0.4073, 0.8552, 0.6301], ["O", 0.6247, 0.8448, 0.8634], ["O", 0.1012, 0.359, 0.6164], ["Ti", 0.3417, 0.0783, 0.8289], ["O", 0.0382, 0.1495, 0.7182], ["O", 0.3344, 0.9872, 0.331], ["O", 0.8839, 0.328, 0.6533], ["O", 0.7116, 0.6268, 0.601], ["O", 0.6591, 0.1452, 0.7385], ["O", 0.7358, 0.4596, 0.7854], ["Ba", 0.8441, 0.086, 0.6154], ["O", 0.895, 0.6656, 0.2214], ["O", 0.0996, 0.5687, 0.3019], ["Ti", 0.6959, 0.7606, 0.7257], ["O", 0.9333, 0.2692, 0.9031], ["O", 0.4462, 0.4137, 0.736], ["Ti", 0.9791, 0.3618, 0.5078], ["O", 0.6792, 0.7915, 0.419], ["O", 0.0998, 0.718, 0.5454], ["Ti", 0.3586, 0.4208, 0.1144], ["O", 0.6794, 0.3068, 0.3234]]}, "structure_after_r2scan": {"lattice_angstrom": [[11.579, 0.009, 0.468], [0.009, 11.175, -0.006], [0.468, -0.006, 11.704]], "sites_fractional": [["Ba", 0.0027, 0.0213, 0.9135], ["O", 0.5275, 0.7434, 0.678], ["N", 0.2542, 0.9186, 0.5628], ["Ti", 0.9775, 0.7625, 0.1264], ["Ba", 0.4938, 0.7986, 0.2532], ["Ti", 0.2336, 0.9045, 0.4029], ["Ti", 0.4872, 0.3825, 0.5739], ["Ti", 0.16, 0.805, 0.6494], ["O", 0.6518, 0.3885, 0.5641], ["O", 0.6451, 0.9802, 0.2586], ["O", 0.476, 0.2151, 0.5901], ["Ti", 0.4111, 0.5903, 0.7326], ["O", 0.8941, 0.4924, 0.5138], ["O", 0.4573, 0.561, 0.5747], ["O", 0.4075, 0.8266, 0.0438], ["Ti", 0.9927, 0.5205, 0.207], ["Ti", 0.5587, 0.093, 0.6419], ["O", 0.7744, 0.8614, 0.6445], ["Ba", 0.285, 0.0195, 0.1138], ["Ti", 0.8273, 0.5428, 0.8746], ["O", 0.9663, 0.4826, 0.824], ["O", 0.3491, 0.3823, 0.9603], ["O", 0.0945, 0.1332, 0.2154], ["O", 0.4224, 0.1175, 0.9471], ["Ti", 0.1973, 0.677, 0.2097], ["Ba", 0.239, 0.5395, 0.4781], ["O", 0.2957, 0.2164, 0.7686], ["O", 0.8964, 0.2321, 0.4492], ["Ti", 0.1295, 0.2889, 0.2326], ["Ba", 0.2474, 0.1684, 0.5607], ["Ba", 0.2093, 0.7296, 0.9191], ["O", 0.6428, 0.0406, 0.5092], ["Ti", 0.8165, 0.2739, 0.3205], ["O", 0.9511, 0.9181, 0.186], ["Ba", 0.4891, 0.2081, 0.2937], ["Ba", 0.9036, 0.725, 0.4663], ["O", 0.8639, 0.967, 0.4103], ["Ti", 0.2849, 0.373, 0.8258], ["O", 0.2278, 0.9886, 0.9073], ["N", 0.4377, 0.9917, 0.7078], ["Ti", 0.9703, 0.0316, 0.2862], ["O", 0.3136, 0.5813, 0.1464], ["O", 0.0974, 0.3441, 0.3807], ["O", 0.387, 0.3643, 0.4666], ["O", 0.0722, 0.6172, 0.0906], ["Ti", 0.9897, 0.3882, 0.9735], ["Ti", 0.5196, 0.7543, 0.9586], ["O", 0.0932, 0.9668, 0.3804], ["O", 0.0742, 0.8499, 0.772], ["N", 0.0602, 0.3797, 0.1225], ["O", 0.2628, 0.5316, 0.7724], ["O", 0.4517, 0.6321, 0.8767], ["Ti", 0.7103, 0.9481, 0.3962], ["O", 0.2901, 0.3009, 0.2], ["Ti", 0.7622, 0.4624, 0.6291], ["Ti", 0.5727, 0.68, 0.5018], ["O", 0.9199, 0.7833, 0.9952], ["N", 0.7956, 0.6983, 0.8314], ["O", 0.2656, 0.7524, 0.328], ["O", 0.6377, 0.1717, 0.1036], ["N", 0.6409, 0.7248, 0.0535], ["O", 0.8528, 0.4836, 0.0215], ["O", 0.5033, 0.4034, 0.1301], ["O", 0.5594, 0.608, 0.3716], ["O", 0.7766, 0.971, 0.0099], ["Ti", 0.7342, 0.0627, 0.1393], ["O", 0.1479, 0.8114, 0.1363], ["Ba", 0.6864, 0.5189, 0.201], ["Ba", 0.5891, 0.2763, 0.9146], ["O", 0.4655, 0.8063, 0.4811], ["Ti", 0.7523, 0.8076, 0.9621], ["N", 0.8498, 0.1367, 0.2274], ["Ti", 0.0143, 0.3078, 0.7473], ["O", 0.8745, 0.4211, 0.2733], ["O", 0.3025, 0.7375, 0.6988], ["O", 0.1282, 0.3537, 0.8668], ["Ti", 0.4045, 0.854, 0.6247], ["O", 0.6255, 0.8447, 0.8643], ["O", 0.1012, 0.3617, 0.6104], ["Ti", 0.3438, 0.0723, 0.8346], ["O", 0.0389, 0.1539, 0.7217], ["O", 0.3397, 0.0014, 0.3321], ["O", 0.8838, 0.3252, 0.6584], ["O", 0.7093, 0.6234, 0.6016], ["O", 0.6564, 0.1429, 0.7367], ["O", 0.7273, 0.4577, 0.7889], ["Ba", 0.8514, 0.0795, 0.622], ["O", 0.8898, 0.6623, 0.2234], ["O", 0.0966, 0.5815, 0.3053], ["Ti", 0.6933, 0.7573, 0.7223], ["O", 0.9304, 0.2594, 0.9157], ["O", 0.4409, 0.4135, 0.7332], ["Ti", 0.979, 0.3579, 0.5094], ["O", 0.6885, 0.793, 0.4217], ["O", 0.098, 0.71, 0.5506], ["Ti", 0.3591, 0.4237, 0.1101], ["O", 0.6699, 0.3065, 0.3323]]}, "run_times": ["r²SCAN and HSE06 on the channel's crystal in our DFT code (4 atoms): 11 s on 16 vCPUs (Intel Xeon).", "melt, quench and vibrations of the glass with PET-MAD, 6 runs (97 atoms): 1,449 to 1,665 s each on 4 vCPUs (AMD EPYC).", "r²SCAN relaxation of the glass in our DFT code, 6 runs (97 atoms): 287 to 1,271 s each on 16 vCPUs (Intel Xeon).", "levels of the glass in our DFT code, once with HSE06 and twice with dielectric-dependent PBE0, 6 runs (97 atoms): 453 to 743 s each on 16 vCPUs (Intel Xeon).", "melt and quench of the insulator on the channel with PET-MAD, 10 runs (281 atoms): 1,056 to 3,447 s each on 16 vCPUs (AMD EPYC).", "r²SCAN relaxation of the stack in our DFT code, 10 runs (371 atoms): 430 to 963 s each on 16 vCPUs (Intel Xeon)."]}